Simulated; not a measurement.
{"formula": "V6AlSn", "space_group": "Pm-3", "property": "plasma frequency and Fermi velocity", "method": {"name": "r²SCAN", "program": "The DFT code and BoltzTraP2 26.3.1", "known_error": "In our tests on 28 metals, its plasma frequencies missed the measured ones by 13% in the median and were mostly too high, most of all in the magnets Fe and FeSn, at 1.7 and 2.6 times the measured."}, "notes": ["BoltzTraP2 interpolated the bands from 342 irreducible k-points. The sums over the Fermi surface are at 300 K, without spin–orbit coupling, averaged over magnetic domains. The plasma frequency is Drude's, unscreened. All electrons are taken to have one mean free path λ, which isn't calculated. Correlations that make electrons heavier are left out.", "These are the figures of the magnetic order that is given, and can change much with that order.", "The remaining notes are on the crystal's structure and ground state.", "r²SCAN can give a metal moments that are too large, or that the real one lacks, and can choose the wrong order."], "caution": "The crystal's structure or ground state is in some doubt; see the notes after the results.", "structure": {"cell": {"a": 4.94}, "sites": [["V", "6f", 0.2429, 0, 0.5], ["Al", "1a", 0, 0, 0], ["Sn", "1b", 0.5, 0.5, 0.5]], "relaxed_in": "r²SCAN", "starting_structure": "a calculated one from the Materials Project"}, "values": {"plasma_frequency_eV": 2.07, "rms_fermi_velocity_1e5_m_per_s": 1.68, "resistivity_times_mean_free_path_1e-16_ohm_m2": 21.3}, "ground_state": {"method": "r²SCAN", "program": "dft", "energy_above_hull_meV_per_atom": 59, "magnetic_order": "antiferromagnetic"}, "notes_on_the_results": {"notes": ["On their own k-mesh, these sums have 0.88 states per eV and atom at the Fermi level.", "The remaining notes are on the crystal's structure and ground state.", "In its magnetic order, a distortion strains the crystal by up to 0.6% and shifts atoms by up to 0.05 Å, which is averaged out in the structure that is given."]}, "run_times": {"this_property": ["r²SCAN single point with band energies, 3 runs (8 atoms, 686 k-points, spin-polarised): from 23 s (bands at 112 k-points) to 35 s (bands at 320 k-points) on 16 vCPUs (AMD EPYC), summing to 92 s.", "BoltzTraP2, band interpolation and Boltzmann transport, 2 runs (8 atoms, 14 bands): 5 s (112 irreducible k-points) and 6 s (342 irreducible k-points) on 4 vCPUs (Intel Xeon).", "Together these used 25 vCPU-minutes."]}}